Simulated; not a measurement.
{"formula": "BaTiP2S8", "space_group": "P-3", "property": "elastic stiffness", "method": {"name": "r²SCAN, from the stresses under strains of about 1% with the atoms relaxed, at 0 K", "program": "dft", "known_error": "In our tests of r²SCAN on semiconductors and insulators without moments, the bulk modulus was typically 6% from the measured one (167 crystals), and the shear modulus 4%, mostly too high (57)."}, "notes": ["The constants are the independent ones, in Voigt's notation, with x along a and y in the plane of a and b.", "The first three moduli are a polycrystal's, as Hill's means of Reuss's and Voigt's bounds, and they give the sound speeds and the Debye temperature. The hydrostatic bulk modulus is a single crystal's, in the limit of zero pressure. The minimum conductivity is Cahill's estimate of what vibrations alone would carry in the same solid fully disordered, at high temperature, and isn't the crystal's.", "An elastically stable crystal can still have unstable vibrations."], "structure": {"cell": {"a": 5.967, "c": 8.64}, "sites": [["Ba", "1a", 0, 0, 0], ["Ti", "1b", 0, 0, 0.5], ["P", "2d", "1/3", "2/3", 0.2654], ["S", "2d", "1/3", "2/3", 0.0348], ["S", "6g", 0.0023, 0.3305, 0.3336]], "relaxed_in": "r²SCAN", "starting_structure": "a calculated one from the Alexandria database"}, "values": {"bulk_modulus_GPa": 36.5, "shear_modulus_GPa": 26.0, "young_modulus_GPa": 63.0, "poisson_ratio": 0.21, "elastically_stable": true, "elastic_constants_GPa": {"C11": 86.5, "C12": 17.9, "C13": 18.4, "C33": 53.5, "C44": 22.5, "C14": 6.2, "C15": 3.5}, "density_g_per_cm3": 3.14, "hydrostatic_bulk_modulus_GPa": 35.6, "bulk_modulus_bounds_GPa": [35.6, 37.3], "shear_modulus_bounds_GPa": [24.6, 27.3], "universal_anisotropy_index": 0.59, "bulk_over_shear_modulus": 1.4, "young_moduli_along_x_y_z_GPa": [75.5, 75.5, 47.0], "linear_compressibilities_along_x_y_z_per_TPa": [7.15, 7.15, 13.8], "longitudinal_sound_speed_km_per_s": 4.76, "transverse_sound_speed_km_per_s": 2.88, "mean_sound_speed_km_per_s": 3.18, "debye_temperature_K": 337, "minimum_lattice_thermal_conductivity_W_per_m_K": 0.74}, "ground_state": {"method": "r²SCAN", "program": "dft", "energy_above_hull_meV_per_atom": 80, "magnetic_order": "none"}, "notes_on_the_results": {"notes": ["The remaining notes are on the crystal's structure and ground state.", "At its size, the gap in r²SCAN is typically 20 to 40% too narrow, by our tests, and can be under half the real one."]}, "run_times": {"this_property": ["r²SCAN relaxation in a fixed cell for the elastic constants, 5 runs (12 atoms, 192 k-points): from 10 s (3 steps) to 30 s (5 steps) on 16 vCPUs, summing to 2.0 min.", "r²SCAN single point for the elastic constants (12 atoms, 192 k-points): 8 s on 4 vCPUs (AMD EPYC).", "Together these used 33 vCPU-minutes."]}}